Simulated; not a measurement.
{"formula": "Rb2Te2", "space_group": "P-62m", "property": "Raman spectrum", "method": {"name": "harmonic modes at Γ, from force constants by displacements in r²SCAN+rVV10, and Born charges and Raman tensors by perturbation theory in r²SCAN, with Placzek's formula for a powder's areas at 532 nm and 300 K, off resonance", "program": "The DFT code, with our own scripts for the modes, their symmetries and their areas", "known_error": "In our tests on 40 insulators, half of 110 measured Raman lines were met within 1.4%, and nine in ten within 7%; the line of largest area was the one that is measured strongest in 8 of 10 crystals (whose spectra we took from memory), and no efficiency was set against a measured one."}, "notes": ["Strongest means of largest area. Widths aren't calculated, and a narrow line may stand taller.", "Only a few kinds of bond are examined in naming a mode's motion, so it may also stretch others.", "Polar modes are given at their transverse frequencies, with only the Raman area that is scattered within about 15 cm⁻¹ of those. Their longitudinal and oblique waves scatter at other frequencies, and are left out of the lines, the total and the shares.", "Stability away from Γ wasn't calculated.", "The values leave out spin–orbit coupling.", "The remaining notes are on the crystal's structure and ground state.", "A real form can lie above another if it is made at high pressure or temperature. DFT can also misrank two forms, as r²SCAN puts rutile above anatase, and hcp Co above bcc.", "Without spin–orbit coupling, a narrow gap in r²SCAN+rVV10 of a compound of Sb, Te, Hg or Tl can be too wide as well as too narrow.", "With spin–orbit coupling a gap in r²SCAN+rVV10 is usually too narrow, so it needn't be nearer the real one than the gap without."], "caution": "Some of these results are doubtful; see the notes after them.", "structure": {"cell": {"a": 9.911, "c": 6.579}, "sites": [["Rb", "3f", 0.3192, 0, 0], ["Rb", "3g", 0.6531, 0, 0.5], ["Te", "2e", 0, 0, 0.2876], ["Te", "4h", "1/3", "2/3", 0.2135]], "relaxed_in": "r²SCAN+rVV10", "starting_structure": "a calculated one from the Materials Project"}, "values": {"lines_allowed_by_symmetry": 15, "strongest_line_cm-1": 170, "strongest_line_percent_of_area": 67, "strongest_line_efficiency_1e-9_per_cm_per_sr": 13000, "total_efficiency_1e-9_per_cm_per_sr": 19000, "lines": [{"frequency_cm-1": 27, "symmetry": "E″", "area_percent_of_strongest": null, "kinetic_energy_and_motion": "Te 68%, Rb 32%; turns Te₂ groups"}, {"frequency_cm-1": 35, "symmetry": "E″", "area_percent_of_strongest": null, "kinetic_energy_and_motion": "Te 70%, Rb 30%; turns Te₂ groups"}, {"frequency_cm-1": 43, "symmetry": "E″", "area_percent_of_strongest": null, "kinetic_energy_and_motion": "Te 98%; turns Te₂ groups"}, {"frequency_cm-1": 48, "symmetry": "E′", "area_percent_of_strongest": null, "kinetic_energy_and_motion": "Te 70%, Rb 30%; shifts Te₂ groups"}, {"frequency_cm-1": 51, "symmetry": "E′", "area_percent_of_strongest": "<1", "kinetic_energy_and_motion": "Te 65%, Rb 35%; shifts Te₂ groups"}, {"frequency_cm-1": 67, "symmetry": "E″", "area_percent_of_strongest": "<1", "kinetic_energy_and_motion": "Rb 69%, Te 31%"}, {"frequency_cm-1": 68, "symmetry": "A1′", "area_percent_of_strongest": 4, "kinetic_energy_and_motion": "Rb 99%"}, {"frequency_cm-1": 72, "symmetry": "E″", "area_percent_of_strongest": "<1", "kinetic_energy_and_motion": "Rb 67%, Te 33%"}, {"frequency_cm-1": 75, "symmetry": "E′", "area_percent_of_strongest": "<1", "kinetic_energy_and_motion": "Rb 95%"}, {"frequency_cm-1": 83, "symmetry": "E′", "area_percent_of_strongest": "<1", "kinetic_energy_and_motion": "Rb 67%, Te 33%"}, {"frequency_cm-1": 90, "symmetry": "A1′", "area_percent_of_strongest": "<1", "kinetic_energy_and_motion": "Rb 100%"}, {"frequency_cm-1": 92, "symmetry": "E′", "area_percent_of_strongest": "<1", "kinetic_energy_and_motion": "Rb 68%, Te 32%"}, {"frequency_cm-1": 94, "symmetry": "E′", "area_percent_of_strongest": "<1", "kinetic_energy_and_motion": "Rb 65%, Te 35%"}, {"frequency_cm-1": 170, "symmetry": "A1′", "area_percent_of_strongest": 100, "kinetic_energy_and_motion": "Te 100%; stretches Te–Te"}, {"frequency_cm-1": 176, "symmetry": "A1′", "area_percent_of_strongest": 44, "kinetic_energy_and_motion": "Te 99%; stretches Te–Te"}], "optical_modes_by_where_symmetry_allows_them": {"Raman": "4A1′ + 5E″", "infrared": "3A2″", "Raman and infrared": "6E′", "neither Raman nor infrared": "A1″ + 3A2′"}, "mean_electronic_permittivity": 4.0}, "ground_state": {"method": "r²SCAN+rVV10", "program": "dft", "energy_above_hull_meV_per_atom": 31, "magnetic_order": "none"}, "notes_on_the_results": {"notes": ["Its lines under 50 cm⁻¹ aren't counted among the strongest, in the shares or in the efficiencies. They lie close to the laser's own line, and their areas go nearly as the inverse square of an unsure frequency. As calculated, and in percent of the strongest line above 50 cm⁻¹, those areas are 1 at 27, under 1 at 35, under 1 at 43 and under 1 at 48 cm⁻¹.", "In the vibration at 170 cm⁻¹, with the largest move of an atom taken as 0.1 Å, the first-order changes of length include −0.01 to +0.20 Å for Te–Te (2.79 to 2.81 Å long) and −0.05 to +0.04 Å for Rb–Te (3.66 to 3.75 Å long, and changing most at 3.75).", "For the three strongest lines above 50 cm⁻¹, the sites with at least 15% of the kinetic energy are: Te2 (100%) in the A1′ line at 170 cm⁻¹; Te1 (99%) in the A1′ line at 176 cm⁻¹; Rb2 (65%) and Rb1 (34%) in the A1′ line at 68 cm⁻¹. An element's sites are numbered in the structure's order.", "With a least direct gap of only 1.23 eV in r²SCAN+rVV10, the Raman strengths are rough, and in our test a gap of 1.2 eV gave ZnO the wrong strongest line. They grow fast as a gap narrows, so any error in the gap shows in them, and a laser of 2.33 eV that is near the real gap, or above it, gives other strengths, by resonance.", "The remaining notes are on the crystal's structure and ground state.", "The crystal lies 31 meV per atom above another structure of this formula, one from the Materials Project in space group Pbam."]}, "run_times": {"this_property": ["r²SCAN+rVV10 finite-difference Γ-point phonons with their ground state (12 atoms, 80 k-points): 6.8 min on 4 vCPUs (Intel Xeon Platinum 8488C).", "r²SCAN DFPT permittivity and Born charges with their ground state (12 atoms, 80 k-points, 175-point k-mesh for the density and further k-points of its own for the field's response): 5.7 min on 4 vCPUs (Intel Xeon 6975P-C).", "r²SCAN DFPT Raman tensors and χ⁽²⁾ with their ground state (12 atoms, 36 k-points, 324-point k-mesh for the density and further k-points of its own for the field's response): 22 min on 16 vCPUs (Intel Xeon).", "Together these used 6.7 vCPU-hours."]}}